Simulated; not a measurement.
{"formula": "Rb2TeBr6", "space_group": "Fm-3m", "property": "lattice thermal conductivity", "of": {"temperature_K": 300}, "method": {"name": "harmonic phonons by finite displacements in r²SCAN+rVV10", "program": "Our DFT code for the forces and phonopy 4.13 for the interpolation, with our own scripts for the force constants and sums", "known_error": "In our tests of r²SCAN, 11 of 136 crystals with a measured structure had an imaginary mode, and in 7 crystals whose lowest mode was at 20i to 73i cm⁻¹, VASP's lay within 9 cm⁻¹ of it."}, "notes": ["The values leave out spin–orbit coupling.", "The remaining notes are on the crystal's structure and ground state.", "The gap of a halide in r²SCAN+rVV10 is typically 25 to 35% too narrow, by our tests."], "caution": "Some of these results are doubtful; see the notes after them.", "values": {"conductivity_W_per_m_K": null}, "structure": {"cell": {"a": 10.701}, "sites": [["Rb", "8c", 0.25, 0.25, 0.25], ["Te", "4a", 0, 0, 0], ["Br", "24e", 0.2528, 0, 0]], "relaxed_in": "r²SCAN+rVV10", "starting_structure": "a calculated one from the Materials Project"}, "ground_state": {"method": "r²SCAN+rVV10", "program": "our DFT code", "energy_above_hull_meV_per_atom": 0, "magnetic_order": "none"}, "notes_on_the_results": {"notes": ["No conductivity was calculated, since the Boltzmann equation needs every phonon to be real.", "There are imaginary modes at 3 of the 6 wavevectors that were calculated. The lowest calculated mode is 15i cm⁻¹ at Γ. It has 100% of its kinetic energy on Br. Br moves furthest. So the crystal would probably distort at 0 K, unless zero-point motion prevents it. Heat can make such a structure stable, which harmonic phonons can't show."]}, "run_times": {"this_property": ["Our DFT code, r²SCAN+rVV10 single point, 5 runs (9 atoms, 4×4×4 k-mesh): 9 to 21 s each on 4 vCPUs (AMD EPYC), summing to 91 s.", "Our DFT code, r²SCAN+rVV10 single point, 18 runs: from 9 s (18 atoms, 32 k-points) to 28 s (36 atoms, 16 k-points) on 16 vCPUs (AMD EPYC), summing to 5.1 min.", "Our DFT code, r²SCAN DFPT permittivity and Born charges with their ground state (9 atoms, 4×4×4 k-mesh, further k-points of its own for the field's response): 20 s on 4 vCPUs (AMD EPYC).", "phonopy, phonon spectrum and thermal properties from given force constants (9 atoms): 2 s on 4 vCPUs (AMD EPYC).", "phonopy, phonon density of states from given force constants (9 atoms): 2 s on 4 vCPUs (AMD EPYC).", "Together these used 90 vCPU-minutes."]}}